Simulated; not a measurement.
{"formula": "Ba3SeS2", "space_group": "Immm", "property": "Seebeck coefficient against doping and temperature", "of": {"carriers": "electrons"}, "method": {"name": "Boltzmann equation at a constant relaxation time, on r²SCAN's bands with spin–orbit coupling and without rVV10", "program": "The DFT code and BoltzTraP2 26.3.1", "known_error": "In our only tests with gaps over 1 eV in r²SCAN, on three oxides and TiCoSb, whose gaps reach 2.2 eV, it fell short of all 14 measured coefficients, typically by a third."}, "notes": ["BoltzTraP2 interpolated the bands from 349 k-points that symmetry leaves distinct, and misses further points near the edges by about 1 meV.", "Each mass is that of one parabolic band with as many electrons and the same conductivity or Seebeck coefficient.", "The values without an axis are for grains of all orientations side by side.", "While one sign of carrier conducts, the coefficient depends on how the relaxation time changes with energy, and not on its length. The second set of values has scattering in proportion to the density of states, which in doped crystals missed measurements by more, nearly always falling short, and sometimes had the wrong sign.", "The highest power factor is sought among the dopings of 10¹⁷ to 10²¹ per cm³ that give the coefficient the carriers' own sign, and leave the Fermi level within 0.5 eV of the gap.", "Doping only moves the Fermi level in the static crystal's bands, which is crude at 10²¹ per cm³. Phonon drag and polarons are left out, and whether the crystal can be so doped or so heated isn't calculated.", "The remaining notes are on the crystal's structure and ground state.", "The gap in r²SCAN+rVV10 is typically 20 to 30% too narrow, by our tests."], "structure": {"cell": {"a": 4.568, "b": 6.471, "c": 13.714}, "sites": [["Ba", "2a", 0, 0, 0], ["Ba", "4i", 0, 0, 0.328], ["Se", "2d", 0.5, 0, 0.5], ["S", "4j", 0.5, 0, 0.166]], "relaxed_in": "r²SCAN+rVV10", "starting_structure": "a calculated one from the Alexandria database"}, "values": {"net_doping_per_cm3": [1e+18, 1e+19, 1e+20, 1e+21], "seebeck_coefficient_microvolt_per_K": {"300 K": [-502, -306, -129, -33], "600 K": [-591, -393, -203, -64], "900 K": [-643, -445, -252, -92]}, "seebeck_coefficient_with_scattering_by_density_of_states_microvolt_per_K": {"300 K": [-449, -257, -95, -19], "600 K": [-543, -346, -162, -40], "900 K": [-596, -398, -208, -61]}, "seebeck_coefficient_by_axis_microvolt_per_K": {"a": {"300 K": [-504, -308, -131, -33], "600 K": [-594, -396, -206, -65], "900 K": [-646, -448, -254, -91]}, "b": {"300 K": [-498, -303, -129, -31], "600 K": [-591, -394, -204, -63], "900 K": [-644, -446, -253, -91]}, "c": {"300 K": [-503, -307, -129, -33], "600 K": [-588, -390, -199, -65], "900 K": [-639, -441, -247, -94]}}, "conductivity_over_relaxation_time_1e18_per_ohm_m_s": {"300 K": [0.064, 0.64, 6.3, 56], "600 K": [0.062, 0.62, 6.1, 56], "900 K": [0.06, 0.6, 6.0, 56]}, "conductivity_over_relaxation_time_by_axis_1e18_per_ohm_m_s": {"a": {"300 K": [0.063, 0.63, 6.3, 59], "600 K": [0.062, 0.62, 6.2, 59], "900 K": [0.061, 0.61, 6.1, 58]}, "b": {"300 K": [0.067, 0.67, 6.5, 60], "600 K": [0.064, 0.64, 6.3, 59], "900 K": [0.063, 0.63, 6.2, 59]}, "c": {"300 K": [0.062, 0.62, 6.1, 49], "600 K": [0.06, 0.6, 5.9, 50], "900 K": [0.057, 0.57, 5.6, 50]}}, "fermi_level_above_the_conduction_band_bottom_eV": {"300 K": [-0.09, -0.02, 0.06, 0.33], "600 K": [-0.23, -0.1, 0.03, 0.32], "900 K": [-0.39, -0.21, -0.01, 0.31]}, "conductivity_mass_in_electron_masses": {"300 K": [0.44, 0.44, 0.45, 0.51], "600 K": [0.45, 0.46, 0.46, 0.5], "900 K": [0.47, 0.47, 0.47, 0.51]}, "seebeck_mass_in_electron_masses": {"300 K": [1.1, 1.1, 1.1, 1.1], "600 K": [1.1, 1.1, 1.1, 1.1], "900 K": [1.1, 1.1, 1.1, 1.1]}, "highest_power_factor_over_relaxation_time_1e10_W_per_m_K2_s": {"300 K": 11, "600 K": 28, "900 K": 50}, "doping_at_that_power_factor_per_cm3": {"300 K": 9e+19, "600 K": 2e+20, "900 K": 5e+20}, "seebeck_coefficient_at_that_power_factor_microvolt_per_K": {"300 K": -134, "600 K": -139, "900 K": -136}, "gap_of_these_bands_eV": 2.36}, "ground_state": {"method": "r²SCAN+rVV10", "program": "dft", "energy_above_hull_meV_per_atom": 6, "magnetic_order": "none"}, "notes_on_the_results": {"notes": ["The bands have a gap of 2.36 eV, against a gap of 2.45 eV without spin–orbit coupling.", "Within 0.3 eV of their bottom, the conduction bands have minima at the zone-boundary point k = (0.5, 0, 0.5) (2 valleys), at the zone-boundary point k = (0, 0, 1) (one valley, 0.01 eV higher) and at a point near k = (0.4, 0, 1) (2 valleys, 0.30 eV higher). Here k is in the reciprocal axes of the conventional cell. Valleys with a barrier of under 15 meV between them count as one."]}, "run_times": {"this_property": ["r²SCAN single point, 2 runs (6 atoms): 6 s (48 k-points) and 7 s (192 k-points) on 4 vCPUs (AMD EPYC).", "r²SCAN single point with band energies, 3 runs (6 atoms, 48 k-points): from 8 s (bands at 21 k-points) to 14 s (bands at 78 k-points) on 4 vCPUs (AMD EPYC), summing to 34 s.", "r²SCAN+SOC single point with band energies, 3 runs (6 atoms, 48 k-points): from 14 s (bands at 42 k-points) to 32 s (bands at 196 k-points) on 16 vCPUs (Intel Xeon), summing to 78 s.", "BoltzTraP2, band interpolation and Boltzmann transport (6 atoms, 11 bands, 349 irreducible k-points): 8 s on 4 vCPUs (AMD EPYC).", "BoltzTraP2, band interpolation and search for valleys (6 atoms, 11 bands, 349 irreducible k-points): 4 s on 4 vCPUs (AMD EPYC).", "Together these used 25 vCPU-minutes."]}}